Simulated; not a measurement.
{"formula": "BeSiN2", "space_group": "Pna2_1", "property": "the elastic constants, and the bulk, shear and Young's moduli", "method": {"name": "small strains, starting from the crystal as relaxed in vdW-DF2", "program": "VASP 6.6.1", "run_in": "vdW-DF2", "as_run": ["VASP strained the relaxed crystal, in vdW-DF2."], "in_general": "The cell is strained slightly along each independent direction, its atoms are relaxed, and the elastic constants are read from the stresses, in the ground state's own method and magnetic order. The moduli are Hill's means for a dense polycrystal at 0 K. They say how a perfect crystal gives at first, and nothing of when it yields or breaks. Our DFT code, VASP or ABINIT gives the forces and stresses, and our own scripts fit the constants to them. Outside our DFT code they also relax the atoms, and they correct VASP's stress for its cutoff."}, "notes": ["VASP strained the relaxed crystal, in vdW-DF2."], "values": {"bulk_modulus_in_GPa": 207, "shear_modulus_in_GPa": 178, "Young's_modulus_in_GPa": 415}, "structure": {"cell": {"a": 5.043, "b": 5.825, "c": 4.753}, "sites": [["Be", "4a", 0.0826, 0.1255, 0], ["Si", "4a", 0.085, 0.625, 0.0002], ["N", "4a", 0.085, 0.1282, 0.3797], ["N", "4a", 0.0789, 0.6221, 0.3739]], "relaxed_in": "vdW-DF2", "starting_structure": "a measured one from the Crystallography Open Database"}, "notes_on_the_results": {"notes": ["Elastic constants in GPa (atoms relaxed under strains of about 1%, x along a and y in the plane of a and b): C₁₁ = 477, C₁₂ = 101, C₁₃ = 60.2, C₂₂ = 449, C₂₃ = 61.1, C₃₃ = 494, C₄₄ = 159, C₅₅ = 151, C₆₆ = 186.", "A polycrystal, by Hill's mean: bulk modulus 207 GPa, shear modulus 178 GPa, Young's modulus 415 GPa, Poisson's ratio 0.17."]}, "run_times": {"this_calculation": ["The learned potential PET-OMat, finite-difference Hessian to precondition DFT's relaxation, 6 runs (16 atoms): 14 to 15 s each on 4 vCPUs (AMD EPYC), summing to 86 s.", "VASP, vdW-DF2 relaxation in a fixed cell for the elastic constants, 6 runs (16 atoms, 150 k-points, 3 steps): 89 s to 2.2 min each on 32 vCPUs, summing to 11 min.", "Together these used 5.8 vCPU-hours."]}}